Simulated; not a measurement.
{"formula": "Sc2GeTe", "space_group": "P6_3/mmc", "property": "vacancy", "of": {"defect": "Sc vacancy", "charge": 0}, "method": {"name": "r²SCAN supercell, relaxed in a fixed cell", "program": "dft", "known_error": "In 25 pure metals the vacancy's energy was 0.3 eV from the measured one on average and up to 1.1 eV off; no alloy or metallic compound was checked, and of magnetic compounds only two oxides, whose O vacancies were 0.3 and 0.9 eV too high."}, "notes": ["It is in a supercell of 56 atoms that repeats every 10.6 Å.", "In the compound the chemical potential of Sc is at most its element's, and wherever it is lower, the vacancy costs less by as much.", "The values leave out spin–orbit coupling."], "caution": "Some of these results are doubtful; see the notes after them.", "structure": {"cell": {"a": 4.018, "c": 13.396}, "sites": [["Sc", "4f", "1/3", "2/3", 0.6078], ["Ge", "2a", 0, 0, 0], ["Te", "2c", "1/3", "2/3", 0.25]], "relaxed_in": "r²SCAN", "starting_structure": "a guess, made by putting other elements into another crystal's structure, and relaxing or resizing it with learned potentials"}, "values": {"formation_energy_with_its_atom_put_in_its_element_eV": 4.37, "the_same_with_no_atom_moved_eV": 4.46, "element_as": "hcp Sc (space group P6_3/mmc, ferromagnetic in r²SCAN, unlike the real metal; the moments lower that metal by about 40 meV per Sc atom)", "change_of_net_moment_muB": null}, "ground_state": {"method": "r²SCAN", "program": "dft", "energy_above_hull_meV_per_atom": 0, "magnetic_order": "none"}, "notes_on_the_results": {"notes": ["Relaxing moves the nearest atoms: 3 Ge by 0.05 Å inwards; 3 Te by 0.01 Å outwards.", "A learned potential (PET-OMat) gave DFT its first guess, and found no other low minimum by pushing the atoms around this vacancy.", "It came out with a moment of 1.1 μB, which isn't settled, since r²SCAN gives false moments to some non-magnetic metals.", "The remaining notes are on the crystal's structure and ground state.", "Learned potentials relaxed some other structures of this formula and put them higher, and DFT didn't calculate them, so one may still be lower."]}, "run_times": {"this_property": ["The learned potential PET-OMat, relaxations of a supercell with a vacancy (55 atoms, 1 defect position): 37 s on 16 vCPUs (AMD EPYC).", "r²SCAN relaxation in a fixed cell, 3 runs (18 k-points): from 38 s (56 atoms, 4 steps) to 2.1 min (55 atoms, spin-polarised, 5 steps) on 16 vCPUs (Intel Xeon), summing to 4.3 min.", "r²SCAN single point, 4 runs (55 atoms, spin-polarised): from 73 s (18 k-points) to 11 min (180 k-points) on 16 vCPUs (Intel Xeon), summing to 15 min.", "r²SCAN single point, 2 runs (8 atoms): 12 s (126 k-points) and 39 s (1,260 k-points) on 4 vCPUs (Intel Xeon).", "Together these used 5.4 vCPU-hours.", "Its runs, timed or not, include those on the perfect crystal, but not any shared ones behind its element's energy."]}}